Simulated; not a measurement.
{"what": "Decomposition of cyclo[CH2CH2CH2CH2CH2CH2CH2CH2] in the gas", "formula": "C8H16", "about": "The first step by which one uncharged molecule falls into two, in the gas, which competes with atomic layer deposition. Routes of several steps, chains of radicals, reactions between molecules and those on surfaces weren't searched, and any of them can be far faster. The molecule is a precursor, a co-reactant or a possible by-product of a cycle that deposits a conductor, and may never have been made. Formulas show which atoms are joined, and no multiple bonds.", "method": {"program": "The DFT code, in Gaussian basis sets, with all electrons and scalar relativity (X2C), but for the values that are marked as in plane waves.", "search": "The learned potential OrbMol-v2 searched each species' shapes, conformers and spins. It also ranked the breaking of every bond outside a ring, and the usual eliminations, in which an atom or group moves through a ring of up to six to another that then leaves. It sought the saddles of up to six with low products. DFT followed the loss of each ligand from a metal, and what the potential found likeliest of the rest. Retro-ene steps, those that break two bonds of a ring, and most within one alkyl group weren't searched.", "structures": "The lowest few forms of each low spin, and the saddles, were relaxed in PBE0-D3(BJ), which also gave the harmonic vibrations. That used x2c-TZVPPall on C and H, and the energies' basis on other atoms.", "energies": "Single points on those structures, each with a search for lower electronic states, in x2c-TZVPPall (quadruple zeta from K on) with added diffuse functions, and with no counterpoise correction. Open shells are unrestricted, and so is a singlet where that lowers it. Each species has the spin that is lowest in ωB97M-V, which is the main method, and a saddle has the molecule's. ωB97M(2) is a double hybrid, which can fail badly for a partly filled d shell.", "CCSD(T)": "On restricted Hartree–Fock orbitals, in x2c-TZVPPall, plus MP2's change on going to x2c-QZVPPall with added diffuse functions. Hf to Hg instead have cc-pwCVTZ-PP and cc-pwCVQZ-PP, with core potentials. The valence is correlated, with any shells just under it. It isn't extrapolated to a complete basis.", "plane_waves": "Four functionals that are used on metals' surfaces are shown for comparison, and enter no rate. They are PAW single points on the same structures and spins, with 10 Å or more between periodic images, and cutoffs centred on 510 or 570 eV. RPBE has no dispersion, and optB88-vdW is close kin to rev-vdW-DF2, so their agreement shows little.", "thermal_terms": "An ideal gas of rigid rotors with unscaled harmonic vibrations, in one conformer. The entropy of modes under about 100 cm⁻¹ is damped by Grimme's formula. All the methods share these terms, and the spin–orbit shift.", "charges_and_bond_orders": "Intrinsic charges come from the DFT code's own form of intrinsic atomic orbitals, and bond orders are Wiberg–Mayer indices in similar orbitals.", "rates": "A channel with a saddle has transition-state theory's rate, with no tunnelling. One without is a rough ceiling, as no path was calculated: the equilibrium constant, times the rate at which its products would rejoin at every collision of hard spheres 5 Å across. That ceiling and kT/h cap every channel. A barrier to rejoining, a change of spin or the need to line up can make the real rate lower by powers of ten. Each is then slowed to 100 Pa of N2 by Lindemann and Hinshelwood's formula, with strong collisions and harmonic states. They're forward rates alone, and an error of 10 kJ/mol changes one 8-fold at 300 °C. The shared entropies' error can be tenfold too, and isn't in the spread."}, "check_against_measurements": "On 36 measured main-group bond enthalpies (nearly all to H, halogens or alkyls, and none of them to Ga or In), ωB97M-V is off by a mean of 10 kJ/mol (3.1%), and passes the marks that were set beforehand. A check on 9 measured activation energies (of β-hydride elimination from alkyls of B, Al and Ga, and of the decay of SiH4, Si2H6 and GeH4) missed its marks, as only 5 gave a saddle in PBE0. With ωB97M-V added for such saddles, 9 of the same cases give one, and ωB97M-V is off by a mean of 10 kJ/mol (6.3%), and most on Si2H6, whose saddle lies under its products. Its changes between like molecules are 83% off, and too few are clear for a verdict. Against 5 measured rates of silanes' and aluminium alkyls' eliminations at high pressure, the rates were off by a mean factor of 18.1 in ωB97M-V, 19.8 in PBE0-D3(BJ) and 86.0 in r²SCAN-D4. As free-energy barriers, in ωB97M-V, 8 differences between them of over 0.2 eV (0.68 on average) were 29% off, and 100% had the right sign. So ωB97M-V missed our pass mark (tenfold, with differences under 50% off and 85% right in sign). No transition metal's rate was checked, nor the slowing at low pressure.", "searched": {"starts_of_the_molecule": 16, "channels_ranked_by_the_learned_potential": 2, "saddles_sought": 1, "saddles_that_it_found": 1}, "doubts": ["A molecule with a ring or a multiple bond often falls apart fastest by a shift of hydrogen, a retro-ene step or its ring's opening, which the total lacks."], "channels": [{"reaction": "cyclo[CH2CH2CH2CH2CH2CH2CH2CH2] → cyclo[CH2CH2CH2CH2CH2CH2CH2CH] + H", "how": "a covalent bond breaks", "products_less_the_molecule": {"enthalpy_at_298_K_kJ_per_mol": {"ωB97M-V": 391.6, "PBE0-D3(BJ)": 375.0, "r²SCAN-D4": 366.5, "ωB97M(2)": 395.3, "CCSD(T)": 393.8}, "agreement": "They agree on its sign, and span 29 kJ/mol, or 7% of ωB97M-V's.", "the_same_in_plane_waves": {"rev-vdW-DF2": 384.8, "r²SCAN+rVV10": 366.6, "optB88-vdW": 381.5, "RPBE": 361.4}, "PBE0-D3(BJ)_entropy_at_298_K_and_1_bar_J_per_mol_K": 130}, "ceiling_on_the_forward_rate_at_300_°C": {"log10_per_s_in_100_Pa_of_N2": {"ωB97M-V": -18.1, "PBE0-D3(BJ)": -16.6, "r²SCAN-D4": -15.9, "ωB97M(2)": -18.5, "CCSD(T)": -18.3}, "in_ωB97M-V": {"at_high_pressure": {"log10_per_s": -18.1, "Arrhenius_energy_kJ_per_mol": 395, "log10_of_the_prefactor_per_s": 17.8}, "log10_of_the_share_of_10_Pa_of_this_reactant_that_this_step_alone_would_split_at_equilibrium": -12.3}}}, {"reaction": "cyclo[CH2CH2CH2CH2CH2CH2CH2CH2] → cyclo[CH2CH2CH2CH2CH2CH2CHCH] + H2", "how": "H moves from C to H through a ring of 4 atoms, and the bond between that H and C breaks", "products_less_the_molecule": {"enthalpy_at_298_K_kJ_per_mol": {"ωB97M-V": 121.7, "PBE0-D3(BJ)": 130.4, "r²SCAN-D4": 119.3, "ωB97M(2)": 122.3, "CCSD(T)": 117.5}, "agreement": "They agree on its sign, and span 13 kJ/mol, or 11% of ωB97M-V's.", "the_same_in_plane_waves": {"rev-vdW-DF2": 105.7, "r²SCAN+rVV10": 120.6, "optB88-vdW": 102.9, "RPBE": 93.6}, "PBE0-D3(BJ)_entropy_at_298_K_and_1_bar_J_per_mol_K": 133}, "saddle": {"notes": "It's the lowest of 16 tries with the learned potential, refined in PBE0-D3(BJ). Only the potential's own saddle, which lies close by, was followed downhill to both sides.", "over_the_molecule": {"enthalpy_at_298_K_kJ_per_mol": {"ωB97M-V": 480.5, "PBE0-D3(BJ)": 469.0, "r²SCAN-D4": 458.8, "ωB97M(2)": 486.1, "CCSD(T)": 474.6}, "agreement": "They agree on its sign, and span 27 kJ/mol, or 6% of ωB97M-V's.", "the_same_in_plane_waves": {"rev-vdW-DF2": 434.2, "r²SCAN+rVV10": 460.2, "optB88-vdW": 439.8, "RPBE": 435.5}, "PBE0-D3(BJ)_entropy_at_298_K_and_1_bar_J_per_mol_K": 9}, "in_PBE0-D3(BJ)": {"imaginary_wavenumber_cm⁻¹": 1725, "breaking": [{"bond": "C–H", "length_Å": 1.572, "PBE0_order": 0.44}, {"bond": "C–H", "length_Å": 1.619, "PBE0_order": 0.44}], "forming": [{"bond": "H–H", "length_Å": 0.962, "PBE0_order": 0.47}], "atoms_Å": "C 0.000 0.000 0.000; H 0.819 0.307 -0.659; H 0.406 0.005 1.017; C -1.119 1.023 -0.120; H -1.461 1.047 -1.161; H -0.706 2.016 0.079; C -2.319 0.819 0.794; H -1.984 0.812 1.837; H -2.959 1.702 0.692; C -3.191 -0.413 0.548; H -2.754 -1.305 0.998; H -4.132 -0.255 1.081; C -3.539 -0.686 -0.926; H -3.640 0.284 -1.428; H -4.530 -1.144 -0.967; C -2.609 -1.554 -1.748; H -3.078 -2.490 -2.004; H -2.182 -1.944 -3.260; C -1.161 -1.503 -1.684; H -1.361 -2.363 -2.984; H -0.605 -0.999 -2.464; C -0.420 -1.423 -0.376; H 0.482 -2.035 -0.488; H -0.990 -1.893 0.425"}}, "forward_rate_at_300_°C": {"log10_per_s_in_100_Pa_of_N2": {"ωB97M-V": -30.2, "PBE0-D3(BJ)": -29.2, "r²SCAN-D4": -28.2, "ωB97M(2)": -30.7, "CCSD(T)": -29.7}, "in_ωB97M-V": {"at_high_pressure": {"log10_per_s": -30.2, "Arrhenius_energy_kJ_per_mol": 486, "log10_of_the_prefactor_per_s": 14.1}, "log10_of_the_share_of_10_Pa_of_this_reactant_that_this_step_alone_would_split_at_equilibrium": -0.2}}}], "these_channels_together": {"conditions": "10 Pa of the vapour in 100 Pa of N2. In ωB97M-V at 300 °C the fastest is cyclo[CH2CH2CH2CH2CH2CH2CH2CH2] → cyclo[CH2CH2CH2CH2CH2CH2CH2CH] + H, which has only a ceiling. It's for single molecules, with no oligomer counted.", "fastest_of_them_at_300_°C": "the same in every method", "log10_of_the_ceiling_on_the_forward_rate_per_s": {"100 °C": {"ωB97M-V": -37.3, "PBE0-D3(BJ)": -35.0, "r²SCAN-D4": -33.8, "ωB97M(2)": -37.9, "CCSD(T)": -37.6}, "200 °C": {"ωB97M-V": -25.7, "PBE0-D3(BJ)": -23.9, "r²SCAN-D4": -23.0, "ωB97M(2)": -26.1, "CCSD(T)": -26.0}, "300 °C": {"ωB97M-V": -18.1, "PBE0-D3(BJ)": -16.6, "r²SCAN-D4": -15.9, "ωB97M(2)": -18.5, "CCSD(T)": -18.3}, "400 °C": {"ωB97M-V": -12.8, "PBE0-D3(BJ)": -11.5, "r²SCAN-D4": -10.9, "ωB97M(2)": -13.1, "CCSD(T)": -13.0}}, "spread_across_methods_in_powers_of_ten": {"100 °C": 4.0, "200 °C": 3.2, "300 °C": 2.6, "400 °C": 2.2}, "°C_at_which_the_ceiling_on_the_forward_rate_reaches_0.01_per_s": {"ωB97M-V": 765, "PBE0-D3(BJ)": 720, "r²SCAN-D4": 700, "ωB97M(2)": 775, "CCSD(T)": 770}, "°C_at_which_cyclo[CH2CH2CH2CH2CH2CH2CH2CH2] → cyclo[CH2CH2CH2CH2CH2CH2CH2CH] + H_alone_would_split_1%_of_10_Pa_of_its_reactant_at_equilibrium": {"ωB97M-V": "over 800", "PBE0-D3(BJ)": "over 800", "r²SCAN-D4": "over 800", "ωB97M(2)": "over 800", "CCSD(T)": "over 800"}}, "species": [{"species": "cyclo[CH2CH2CH2CH2CH2CH2CH2CH2]", "spin_in_ωB97M-V": "singlet", "in_PBE0-D3(BJ)": {"bond_lengths_Å": {"C–H": [1.09, 1.1], "C–C": [1.52, 1.53]}, "dipole_moment_D": 0.04, "highest_filled_level_eV": -8.03, "orbital_gap_eV": 7.88, "zero_point_energy_kJ_per_mol": 599.9, "entropy_at_298_K_J_per_mol_K": 359, "atoms_Å": "C 0.000 0.000 0.000; H 0.854 0.384 -0.569; H 0.349 -0.094 1.034; C -1.098 1.051 -0.068; H -1.393 1.196 -1.111; H -0.665 2.007 0.241; C -2.342 0.812 0.775; H -2.057 0.739 1.830; H -2.966 1.708 0.695; C -3.206 -0.397 0.410; H -2.773 -1.311 0.821; H -4.163 -0.277 0.924; C -3.461 -0.592 -1.089; H -3.363 0.366 -1.612; H -4.502 -0.894 -1.231; C -2.598 -1.648 -1.775; H -2.759 -2.603 -1.260; H -2.983 -1.790 -2.790; C -1.093 -1.412 -1.872; H -0.687 -2.216 -2.493; H -0.896 -0.489 -2.428; C -0.336 -1.391 -0.539; H 0.608 -1.930 -0.654; H -0.902 -1.959 0.202"}}, {"species": "cyclo[CH2CH2CH2CH2CH2CH2CH2CH]", "spin_in_ωB97M-V": "doublet", "in_PBE0-D3(BJ)": {"bond_lengths_Å": {"C–H": [1.08, 1.09, 1.1], "C–C": [1.49, 1.52, 1.53, 1.54]}, "atoms_Å": "C 0.000 0.000 0.000; H 0.977 -0.153 -0.446; C -0.986 0.821 -0.748; H -1.759 1.200 -0.071; H -0.484 1.703 -1.163; C -1.669 0.090 -1.914; H -2.278 0.815 -2.465; H -0.896 -0.256 -2.610; C -2.542 -1.097 -1.523; H -3.343 -0.756 -0.858; H -3.044 -1.449 -2.429; C -1.789 -2.268 -0.877; H -2.106 -3.205 -1.343; H -0.722 -2.173 -1.101; C -1.985 -2.417 0.629; H -1.354 -3.240 0.981; H -3.018 -2.727 0.818; C -1.700 -1.182 1.472; H -1.867 -1.433 2.523; H -2.429 -0.400 1.239; C -0.289 -0.614 1.322; H 0.445 -1.400 1.534; H -0.147 0.137 2.117"}}, {"species": "H", "spin_in_ωB97M-V": "doublet"}, {"species": "cyclo[CH2CH2CH2CH2CH2CH2CHCH]", "spin_in_ωB97M-V": "singlet", "in_PBE0-D3(BJ)": {"bond_lengths_Å": {"C–H": [1.09, 1.1], "C–C": [1.33, 1.5, 1.52, 1.54]}, "atoms_Å": "C 0.000 0.000 0.000; H -0.054 -0.133 1.078; C 0.437 -1.051 -0.688; H 0.714 -1.921 -0.098; C 0.606 -1.252 -2.161; H 0.304 -2.283 -2.379; H 1.677 -1.221 -2.398; C -0.146 -0.329 -3.110; H 0.267 0.681 -3.065; H 0.062 -0.677 -4.126; C -1.666 -0.284 -2.889; H -2.166 -0.496 -3.837; H -1.963 -1.088 -2.207; C -2.203 1.046 -2.372; H -3.286 1.072 -2.531; H -1.790 1.850 -2.992; C -1.943 1.370 -0.907; H -2.353 2.364 -0.708; H -2.505 0.676 -0.273; C -0.469 1.344 -0.477; H -0.339 2.045 0.350; H 0.158 1.722 -1.286"}}, {"species": "H2", "spin_in_ωB97M-V": "singlet", "in_PBE0-D3(BJ)": {"bond_lengths_Å": {"H–H": [0.74]}, "atoms_Å": "H 0.000 0.000 0.000; H -0.017 0.678 -0.309"}}], "relaxed_again_in_plane_waves": {"method": "From the same search, relaxed in rev-vdW-DF2 with the spin held, and with vibrations by finite differences. Its entropy is harmonic, at 1 bar, with softer modes raised to 50 cm⁻¹.", "species": [{"species": "cyclo[CH2CH2CH2CH2CH2CH2CH2CH2]", "in_rev-vdW-DF2": {"spin": "singlet", "entropy_at_298_K_J_per_mol_K": 362, "wavenumbers_cm⁻¹_(imaginary_as_negative)": "123 204 206 242 286 322 357 434 469 507 688 748 754 784 796 840 857 936 945 953 970 1034 1070 1077 1090 1102 1122 1152 1205 1218 1241 1244 1277 1280 1313 1330 1331 1335 1336 1351 1353 1360 1428 1428 1434 1438 1438 1441 1456 1467 2901 2909 2910 2916 2920 2926 2931 2938 2939 2942 2948 2957 2958 2965 2966 2980"}}]}, "run_times": ["search over shapes, conformers and spins, with the learned potential OrbMol-v2, 4 runs (2 to 24 atoms): 13 to 57 s each on 4 vCPUs (AMD EPYC).", "rev-vdW-DF2 relaxations and vibrations in plane waves, in the DFT code (24 atoms): 1,240 s on 8 vCPUs (AMD EPYC).", "single points in four functionals in plane waves, in the DFT code, 7 runs (1 to 24 atoms): 44 to 180 s each on 8 vCPUs (AMD EPYC).", "PBE0-D3(BJ) relaxations and vibrations, in the DFT code, 3 runs (22 to 24 atoms): 66 to 162 s each on 8 vCPUs (AMD EPYC).", "single points in four functionals, with PBE0's charges and bond orders, in the DFT code, 4 runs (22 to 24 atoms): 90 to 208 s each on 8 vCPUs (AMD EPYC, Intel Xeon).", "survey of the ways to fall apart, with the learned potential OrbMol-v2 (24 atoms): 23 s on 4 vCPUs (AMD EPYC).", "CCSD(T) in a triple-zeta basis, and MP2 in a quadruple-zeta one, in the DFT code, 3 runs (23 to 24 atoms): 190 to 1,196 s each on 32 vCPUs (AMD EPYC).", "PBE0-D3(BJ) relaxations and vibrations, in the DFT code, 2 runs (1 to 2 atoms): 3 to 4 s each on 4 vCPUs (AMD EPYC).", "single points in four functionals, with PBE0's charges and bond orders, in the DFT code, 2 runs (1 to 2 atoms): 4 to 6 s each on 4 vCPUs (AMD EPYC).", "CCSD(T) in a triple-zeta basis, and MP2 in a quadruple-zeta one, in the DFT code, 2 runs (1 to 2 atoms): 2 to 3 s each on 4 vCPUs (AMD EPYC).", "search for a saddle point, with the learned potential OrbMol-v2 (24 atoms): 227 s on 4 vCPUs (AMD EPYC).", "CCSD(T) in a triple-zeta basis, and MP2 in a quadruple-zeta one, in the DFT code (22 atoms): 293 s on 16 vCPUs (AMD EPYC).", "PBE0-D3(BJ) saddle search and vibrations, in the DFT code (24 atoms): 94 s on 8 vCPUs (AMD EPYC)."]}